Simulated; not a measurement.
{"formula": "Ac2NiMnO6", "space_group": "C2/m", "property": "refractive index and optical absorption", "method": {"name": "r²SCAN+U by independent particles, moved to HSE06's gap, without excitons, local fields, phonons or spin–orbit coupling", "program": "dft", "known_error": "We have no test on magnets, and in our tests on 54 other crystals with direct gaps over 1.2 eV, it missed the refractive index measured below the gap by 3% on average."}, "notes": ["In a magnet one shift for all transitions is crude, and those within an ion's own shell, which colour many such crystals, are missing.", "The onsets share the error of HSE06's gap. In our tests on 44 magnetic insulators of 3d metals, HSE06 missed the measured gap, mostly an edge of absorption, by 0.7 eV on average, and was usually too wide.", "Coordinates of k are in the reciprocal axes of the conventional cell.", "The remaining notes are on the crystal's structure and ground state.", "In our tests on oxides, the gap in r²SCAN with a U missed measured ones by 0.5 eV on average, and was about as often too wide as too narrow.", "r²SCAN+U can choose the wrong magnetic order, or give one to a crystal that really has none."], "caution": "Some of these results are doubtful; see the notes after them.", "structure": {"cell": {"a": 9.626, "b": 5.552, "c": 5.577, "beta": 125.38}, "sites": [["Ni", "2a", 0, 0, 0], ["Mn", "2d", 0, 0.5, 0.5], ["Ac", "4i", 0.25, 0, 0.7496], ["O", "4i", 0.2578, 0, 0.2272], ["O", "8j", 0.0156, 0.2574, 0.2738]], "relaxed_in": "r²SCAN+U (U = 2.4 eV on Ni and 1.7 eV on Mn)", "starting_structure": "a calculated one from the Alexandria database"}, "values": {"refractive_index_at_long_wavelengths": 2.36, "electronic_permittivity": 5.59, "refractive_index_at_589_nm": 2.51, "refractive_index_at_589_nm_by_polarisation": {"nearly perpendicular to the bc plane": 2.51, "along b": 2.51, "at 3° from c": 2.52}, "birefringence_at_long_wavelengths": 0.009, "birefringence_at_589_nm": 0.012, "abbe_number": null, "onset_of_direct_absorption_at_1_per_μm_eV": 3.32, "onset_above_band_gap_eV": 0.93, "onset_of_direct_absorption_at_10_per_μm_eV": 3.36, "direct_absorption_at_589_nm_per_μm": 0, "efficiency_of_an_ideal_solar_cell_0.5_μm_thick_by_direct_absorption_percent": 1.5}, "ground_state": {"method": "r²SCAN+U", "program": "dft", "energy_above_hull_meV_per_atom": 0, "magnetic_order": "ferromagnetic"}, "notes_on_the_results": {"notes": ["Every transition is moved up by 1.00 eV, which makes the least direct gap 3.31 eV, as in HSE06. The band gap in HSE06 is 2.39 eV, and without phonons nothing is absorbed between the two.", "The transition across r²SCAN+U's least direct gap, at the zone-boundary point k = (1, 0, 0), is forbidden or nearly so: its Kane energy 2|p|²/m is under 0.01 eV. The first transition at that point whose mean Kane energy is 1 eV or more lies 2.07 eV higher. But absorption is strong just above that gap, so the transition across the least direct gap doesn't describe the edge.", "Up to 10 eV, the mean ε₂, smoothed by 0.1 eV, has peaks of 8.7 at 3.5 eV, 3.9 at 5.5 eV and 6.5 at 9.3 eV.", "The mean index rises by 0.1512 from 656 to 486 nm, for an Abbe number of 10.0, which doesn't count, since with phonons the crystal would absorb some of that light across its indirect gap.", "Sunlight (AM1.5G) offers 7.7 mA/cm² above the band gap of 2.39 eV, of which a film 500 nm thick on a mirror, with no reflection at its front, absorbs 0.8 by direct transitions. With only the radiative loss of a perfect absorber with that gap, a film's efficiency would be 1.5%. With so indirect a gap a real film also absorbs with a phonon's help, as silicon does, and could be far more efficient."]}, "run_times": {"this_property": ["HSE06 single point with band energies (10 atoms, 60 k-points, bands at 8 k-points, spin-polarised): 30 s on 16 vCPUs (AMD EPYC).", "r²SCAN+U single point with independent-particle optics, 2 runs (10 atoms, 384 k-points, spin-polarised): 49 s (1 k-point for the optics, 49 empty bands) and 18 min (62 empty bands, k·p interpolation between the k-points) on 16 vCPUs (Intel Xeon).", "Together these used 5.3 vCPU-hours."]}}